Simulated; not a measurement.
{"formula": "CuGaO2", "space_group": "Pna2_1", "property": "Seebeck coefficient against doping and temperature", "of": {"carriers": "electrons"}, "method": {"name": "Boltzmann equation at a constant relaxation time, on HSE06's bands with spin–orbit coupling, as our own script fitted them to its levels and r²SCAN's", "program": "The DFT code and BoltzTraP2 26.3.1", "known_error": "In our tests on 16 doped crystals with gaps under 1 eV in r²SCAN, it missed 66 measured coefficients by 20 μV/K in the median, and nine in ten by under 70."}, "notes": ["BoltzTraP2 interpolated the bands from 134 k-points that symmetry leaves distinct, and misses further points near the edges by about 2 meV.", "Each mass is that of one parabolic band with as many electrons and the same conductivity or Seebeck coefficient.", "The values without an axis are for grains of all orientations side by side.", "While one sign of carrier conducts, the coefficient depends on how the relaxation time changes with energy, and not on its length. The second set of values has scattering in proportion to the density of states, which in doped crystals missed measurements by more, nearly always falling short, and sometimes had the wrong sign.", "The highest power factor is sought among the dopings of 10¹⁷ to 10²¹ per cm³ that give the coefficient the carriers' own sign, and leave the Fermi level within 0.5 eV of the gap.", "Doping only moves the Fermi level in the static crystal's bands, which is crude at 10²¹ per cm³. Phonon drag and polarons are left out, and whether the crystal can be so doped or so heated isn't calculated.", "The remaining notes are on the crystal's structure and ground state.", "r²SCAN binds monovalent Cu in oxides too weakly against divalent Cu and the metal, by about 0.1 eV for each Cu atom in our test against measurement. So it makes Cu₂O unstable against CuO and Cu, though the real one is stable.", "r²SCAN puts Cu's and Ag's filled d levels too high, so such a compound's gap is typically 0.8 to 1.5 eV too narrow, and can close."], "caution": "Some of these results are doubtful; see the notes after them.", "structure": {"cell": {"a": 5.5, "b": 6.618, "c": 5.236}, "sites": [["Cu", "4a", 0.0133, 0.1201, 0], ["Ga", "4a", 0.0799, 0.6229, -0.0384], ["O", "4a", 0.0584, 0.6032, 0.6083], ["O", "4a", 0.1001, 0.1548, 0.5669]], "relaxed_in": "r²SCAN", "starting_structure": "a calculated one from the Materials Project"}, "values": {"net_doping_per_cm3": [1e+18, 1e+19, 1e+20, 1e+21], "seebeck_coefficient_microvolt_per_K": {"300 K": [-401, -211, -67, null], "600 K": [-491, -296, -121, null], "900 K": [-543, -346, -162, null]}, "seebeck_coefficient_with_scattering_by_density_of_states_microvolt_per_K": {"300 K": [-351, -168, -46, null], "600 K": [-444, -251, -89, null], "900 K": [-497, -301, -123, null]}, "seebeck_coefficient_by_axis_microvolt_per_K": {"a": {"300 K": [-403, -213, -69, null], "600 K": [-494, -298, -123, null], "900 K": [-546, -349, -164, null]}, "b": {"300 K": [-398, -208, -65, null], "600 K": [-488, -292, -118, null], "900 K": [-539, -343, -158, null]}, "c": {"300 K": [-403, -213, -69, null], "600 K": [-494, -298, -124, null], "900 K": [-546, -350, -165, null]}}, "conductivity_over_relaxation_time_1e18_per_ohm_m_s": {"300 K": [0.059, 0.59, 5.8, null], "600 K": [0.058, 0.58, 5.7, null], "900 K": [0.057, 0.57, 5.6, null]}, "conductivity_over_relaxation_time_by_axis_1e18_per_ohm_m_s": {"a": {"300 K": [0.047, 0.46, 4.7, null], "600 K": [0.047, 0.47, 4.7, null], "900 K": [0.047, 0.47, 4.6, null]}, "b": {"300 K": [0.083, 0.82, 7.8, null], "600 K": [0.08, 0.8, 7.7, null], "900 K": [0.078, 0.77, 7.5, null]}, "c": {"300 K": [0.048, 0.48, 4.8, null], "600 K": [0.048, 0.48, 4.8, null], "900 K": [0.048, 0.48, 4.8, null]}}, "undoped_seebeck_coefficient_microvolt_per_K": {"900 K": -794}, "undoped_seebeck_coefficient_with_scattering_by_density_of_states_microvolt_per_K": {"900 K": -793}, "undoped_seebeck_coefficient_by_axis_microvolt_per_K": {"a": {"900 K": -789}, "b": {"900 K": -802}, "c": {"900 K": -785}}, "undoped_conductivity_over_relaxation_time_1e18_per_ohm_m_s": {"900 K": 0.0019}, "undoped_conductivity_over_relaxation_time_by_axis_1e18_per_ohm_m_s": {"a": {"900 K": 0.0015}, "b": {"900 K": 0.0025}, "c": {"900 K": 0.0016}}, "undoped_carriers_of_each_sign_per_cm3": {"900 K": 3.2e+16}, "fermi_level_above_the_conduction_band_bottom_eV": {"300 K": [-0.05, 0.01, 0.16, null], "600 K": [-0.16, -0.04, 0.14, null], "900 K": [-0.29, -0.11, 0.12, null]}, "conductivity_mass_in_electron_masses": {"300 K": [0.48, 0.48, 0.49, null], "600 K": [0.48, 0.49, 0.49, null], "900 K": [0.49, 0.49, 0.5, null]}, "seebeck_mass_in_electron_masses": {"300 K": [0.49, 0.49, 0.49, null], "600 K": [0.49, 0.49, 0.49, null], "900 K": [0.49, 0.49, 0.49, null]}, "highest_power_factor_over_relaxation_time_1e10_W_per_m_K2_s": {"300 K": 3.0, "600 K": 8.5, "900 K": 15}, "doping_at_that_power_factor_per_cm3": {"300 K": 3e+19, "600 K": 8e+19, "900 K": 1e+20}, "seebeck_coefficient_at_that_power_factor_microvolt_per_K": {"300 K": -128, "600 K": -136, "900 K": -138}, "gap_of_these_bands_eV": 1.53}, "ground_state": {"method": "r²SCAN", "program": "dft", "energy_above_hull_meV_per_atom": 174, "magnetic_order": "none"}, "notes_on_the_results": {"notes": ["The bands are r²SCAN's, corrected by a fit to HSE06's own levels at 52 k-points. Near the edges the fit misses a point that is left out of it by about 7 meV, on average.", "The bands have a gap of 1.53 eV, against a gap of 0.53 eV in r²SCAN with spin–orbit coupling.", "Within 0.3 eV of their bottom, the conduction bands have minima at Γ (one valley). Near the valence band's top the fit misses one of HSE06's own levels by 54 meV.", "The undoped values hang on the gap, and the coefficient above all on the assumption that electrons and holes have the same relaxation time. At 900 K they hold only for a perfect crystal, since a real one's defects can outnumber so few carriers. At 900 K the coefficient can be tens of μV/K off, since the sums count no state over 18 kT from the Fermi level. At 300 and 600 K the gap is too wide for the sums to give them.", "A null Seebeck coefficient at one doping is where the Fermi level would lie over 0.5 eV beyond the gap, which wasn't calculated.", "The remaining notes are on the crystal's structure and ground state.", "The crystal lies 174 meV per atom above another structure of this formula, one from the Materials Project in space group R-3m."]}, "run_times": {"this_property": ["r²SCAN+SOC single point with band energies, 5 runs (16 atoms, 96 k-points): from 18 s (bands at 10 k-points) to 67 s (bands at 80 k-points) on 16 vCPUs, summing to 3.8 min.", "Gaussian-process model of a hybrid's correction to the bands, 4 runs: 2 to 3 s each on 4 vCPUs (Intel Xeon), summing to 10 s.", "HSE06+SOC single point with band energies, 4 runs (16 atoms, 24 k-points, light settings): from 4.6 min (bands at 9 k-points) to 6.8 min (bands at 12 k-points) on 16 vCPUs (Intel Xeon), summing to 22 min.", "BoltzTraP2, band interpolation and Boltzmann transport (16 atoms, 38 bands, 134 irreducible k-points): 13 s on 4 vCPUs (Intel Xeon).", "BoltzTraP2, band interpolation and search for valleys (16 atoms, 38 bands, 134 irreducible k-points): 4 s on 4 vCPUs (Intel Xeon).", "Together these used 7.0 vCPU-hours."]}}